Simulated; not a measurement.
{"formula": "YAg", "space_group": "Pm-3m", "property": "orbital make-up of the electronic states", "method": {"name": "r²SCAN, with Löwdin's projections of the states", "program": "our DFT code", "known_error": "In our tests on 61 crystals, our DFT code and VASP agreed within 0.05 eV on a centre and 1 point on a share nine times in ten, but another choice of orbitals often changes a share by 10 to 60% of itself, and typically moves a centre by 0.1 eV, or by 0.3 for an early metal's d and 0.7 for a metal's p."}, "notes": ["Our DFT code projects the states on free atoms' orbitals, made orthogonal by Löwdin's method, and our own script averages over energy, so counts and shares are approximate.", "A shell's centre is the mean energy of the middle 80% of its filled states, over all its element's atoms, and its marks are the means around their 10% and 90% points. Its count includes its share of the bonds, so a formally empty shell has one too.", "Energies are from the Fermi level, and states are counted down to −12 eV, or −17 for Y 4d. A shell may have gaps between its marks, so its centre is a mean and needn't be a level. Weight in a distant band can pull a mark far out, and the centre too.", "Densities of states are of both spins, and are converged to about 5%, except beside narrow peaks and in dips. Those at the Fermi level are averaged over about 0.1 eV, so beside a steep edge they take in its tail.", "The rest of the states lies in shells that aren't named, such as most elements' outer s, or in no orbital, as between the atoms. Most metals' empty p shells aren't projected on, so their neighbours' counts and shares take in part of that weight.", "The d shell of Y is wide enough to take in part of the neighbours' states, so its weight in the filled states and at the Fermi level can be too high."], "caution": "The crystal's structure or ground state is in some doubt; see the notes after the results.", "values": {"filled_shells": {"Y 4d": {"electrons_per_atom": 2.1, "centre_eV": -1.9, "lower_mark_eV": -5.3, "upper_mark_eV": -0.3}, "Ag 4d": {"electrons_per_atom": 9.7, "centre_eV": -5.22, "lower_mark_eV": -5.6, "upper_mark_eV": -4.7}}, "states_at_the_fermi_level_per_eV_per_atom": 0.56, "mean_states_per_eV_per_atom_in_ranges_from_the_fermi_level": {"−1.5 to 0 eV": 0.59, "−0.3 to 0 eV": 0.58, "0 to 0.3 eV": 0.6, "0 to 1.5 eV": 0.83}, "shares_at_the_fermi_level_percent": {"Y 4d": 69, "Ag 4d": 5, "the rest": 27}, "states_at_the_fermi_level_per_eV_per_atom_of_its_element": {"Y 4d": 0.77, "Ag 4d": 0.054}}, "structure": {"cell": {"a": 3.625}, "sites": [["Y", "1a", 0, 0, 0], ["Ag", "1b", 0.5, 0.5, 0.5]], "relaxed_in": "r²SCAN", "starting_structure": "a calculated one from the Alexandria database"}, "ground_state": {"method": "r²SCAN", "program": "our DFT code", "energy_above_hull_meV_per_atom": 0, "magnetic_order": "none"}, "notes_on_the_results": {"notes": ["Within 1.5 eV of the Fermi level the density of states, per eV and atom and averaged over about 0.1 eV, is highest (2.28) at +0.65 eV. It stays above half of that from +0.48 to +0.78 eV. Within 1.5 eV of the Fermi level it is lowest (0.061) at +1.05 eV.", "The remaining notes are on the crystal's structure and ground state.", "The crystal's relaxation began in space group P2_1/m with 4 atoms in the primitive cell, and ended within 0.03 Å of the higher symmetry of space group Pm-3m.", "Learned potentials relaxed some other structures of this formula and put them higher, and DFT didn't calculate them, so one may still be lower."]}, "run_times": {"this_property": ["Our DFT code, r²SCAN single point with density of states (2 atoms, 10×10×10 k-mesh, 18×18×18 k-mesh for the density of states): 13 s on 4 vCPUs (Intel Xeon)."]}}